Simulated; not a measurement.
{"film": "Mo", "face": "Mo(110)", "precursor": "MoHCp(CO)3", "co_reactants": ["(CH3)2NNH2"], "abbreviations": {"CpH": "cyclopentadiene, C5H6", "Cp": "cyclopentadienyl, C5H5"}, "about": "A calculated cycle of thermal atomic layer deposition (ALD), in growth on one face of the film itself, so it says nothing of nucleation on another material. Its values are calculated, and use a measurement only where they say so. The precursor and the process may never have been tried, and volatility wasn't calculated. * marks an adsorbed species, (g) a gas and (s) a solid. Formulas show which atoms are joined, and no multiple bonds.", "caveat": "In rev-vdW-DF2's tests of this slab with Cl, CO and an adatom, a finer k-mesh than the energies' moved an energy of adsorption by up to 0.03 eV (1.5%), a wider cell (where the site was the same) by 0.02 eV (0.8%), and more held layers by 0.02 eV (0.9%), where the percentages are of those energies' mean size. ", "series": ["Thermal ALD on Mo(110) with (CH3)2NNH2, in which the metal's precursor changes", "Thermal ALD on Mo(110) from MoHCp(CO)3, in which the co-reactant changes", "Thermal ALD from MoHCp(CO)3 and (CH3)2NNH2, in which the film or its face changes"], "conditions": "MoHCp(CO)3 at 10 Pa for 2 s, then (CH3)2NNH2 at 100 Pa for 10 s, each followed by 5 s in vacuum.", "method": {"slab": "The slab was cut from the crystal at rev-vdW-DF2's lattice (a = 3.149 Å), and is 6.7 Å thick, with its lowest 50% of atoms held.", "dft": "Plane-wave PAW DFT in our DFT code. Each adsorbed fragment and each step was calculated alone on a slab about 11 to 14 Å wide. Learned potentials proposed poses and paths, and rev-vdW-DF2 gave the structures and the adsorbates' harmonic vibrations. r²SCAN+rVV10, optB88-vdW and RPBE are single points on those. optB88-vdW is close kin to rev-vdW-DF2, so their agreement shows little. RPBE has no dispersion, and can leave a molecule unbound on those structures, which acts as a false barrier to its landing, so its kinetics means little for bulky precursors.", "network": "The steps were listed by rule: the loss of each ligand, the scissions of small fragments, chosen transfers of H and of ligands, and the ways to volatile products. A step outside that list may be faster. A metal complex or silane that any of our cycles doses is taken only in the pose in which it lands, even where a step makes it on the face. Some have a form that is lower by 0.2 to about 2 eV, so such a step can be far too slow. A larger ligand breaks down only by the one or two routes that a rough search with the learned potential PET-MAD found easiest, and takes H in one order. That choice matters: for one Ru precursor, adding other cycles' carbon fragments cut the growth 7 to 600 times, and the precursor's own deposition thousands of times.", "rates": "Harmonic transition-state theory, on the adsorbates' own modes less a saddle's lowest, with those under 50 cm⁻¹ raised to that, and ideal gases with their full entropy. There's no tunnelling, and equivalent paths count once. Diffusion and a molecule's landing in its adsorbed state are assumed to have no barrier. An atom joins or leaves a solid, with no barrier, as a bare adatom. On a flat face a lone one usually lies well above the solid, so the last ligand may leave more easily at a real step or island. A metal atom can also do so with one of the face's O, as at a kink, and in a further run with one halogen. Either can give etching, which may or may not be real. Where DFT's layers of a compound film's own elements, or of Al or Zn, gather into islands, atoms also pass straight between those and the solids, which can speed etching as well as growth, though a step's values are a lone adatom's. Other atoms first have to leave theirs.", "simulation": "Our own mean-field rate equations, with 15 sites a nm² and nothing fitted to measurements, ran from the clean face for up to 100 cycles. Residues can go on building up for thousands, so even a growth that isn't marked as still changing may later fall, or stop. By-products never return, one with a metal, Si or B but no C or H leaves no faster than its vapour pressure in that functional allows (where it isn't also a reactant, and the calculated solids and 100 Pa of O2 can make it up; RPBE's is often many powers of ten above the others', and can give false etching), and the face keeps its structure. In a cycle, residues stay on top and block the face, and a solid that their chemical potentials favour is only noted. The precursor was also run by itself, on the steps that all its cycles on this face share, and once more with its metal's carbides, nitrides, oxides and phosphides free to grow and one atomic layer of the film within reach. Any carbon of its own can also become graphite, with no barrier, in a third such run, and in no other. In those three its own O, and its N except on a nitride, are crowded as its other fragments are. No other solid has a surface of its own, so the model can miss the growth of an oxide that ends a real window. The cycles ended sooner only where they repeated exactly, or were very slow to integrate. Any others are marked as still changing if their deposit varied by over 5% plus 0.005 atoms a nm² in the last 30, unless they swing. A swing's mean can depend on the time steps. Bare foreign adatoms that are under 1e-20 a site name no solid, unless the face also holds islands of them, or bare carbon chains.", "crowding": "A fragment's binding weakens as in DFT's layers of it, or of one with the same two or more atoms other than H, and steeply beyond the densest, which a small cell can make too sharp for a large ligand. Any other, and NH3, is raised by the layer's spreading pressure times its van der Waals footprint, and if it's volatile by at most its binding. Any attraction in DFT's layers is left out, unless single atoms gather into islands. A gas with a calculated vapour pressure counts as volatile above 1e-4 Pa, a sharp switch that can itself start or stop the growth. Only this cycle's own layers lend their curves, so another cycle on this face may crowd the same fragment differently. A molecule that may lie on top of the layer takes almost no room, so one that evaporates slowly can pile up past a layer. A metal complex's saddle is raised as its reactants are, and any other by the mean of its two sides. There are no hydrogen bonds between unlike species, so NH3 and H2O are hindered too much. In 5678 of our rev-vdW-DF2 calculations of a fragment or a saddle in a layer of another, made after this rule was chosen, the mean rise was 0.52 eV, and 0.80 eV by this rule, whose mean error was 0.50 eV (77% of the rises' mean size). 40% of those layers were of O, CO, Cl or F, and 75% on pure metals. A full layer can jam, since a step's products need their whole size in it, which can give a false lack of growth. Growth can be very sensitive to those sizes: making one residue 7% smaller cut one cycle's a hundredfold, and giving fragments that differ only in H their own sizes, in place of one, moved some onsets by over 200 K, in several functionals alike. The model also assumes that H crowds only H, that bare metal atoms crowd only each other, that a co-reactant's own O, N, halogen, Si, B, Al or Zn species crowd only each other (but for O beside a halide or oxide precursor), and that all the rest crowd each other. In DFT's layers those groups do crowd each other. The assumption stands in for a real layer's defects and for reactions on top of it, so the groups' amounts can add up to more than a real face holds. One further run has a single group. Where a layer was calculated in two cells, and its lone fragment binds more strongly in the wider one than in the narrower, that gain is left out, as is any smaller repulsion."}, "checks_against_measurements": ["This model missed our pass mark against published processes (70% of each outcome right, and temperatures within 50 K, better than guessing their median and 75% in order). So did an earlier version, whose cases guided its changes. It ran at its own doses, on flat faces, and is fitted to no case, but wasn't built blind to any. Growth counted, self-limited or not, at any temperature that the paper tried, unless one foreign solid stayed favoured. The figures are rev-vdW-DF2's. Its new cases are too few for a pass. Of 6 processes that grew the metal, it grew it in 3, but all of those are just old cases with one more dose. In 6 that grew an oxide or a nitride, it grew no metal, but nothing else either. For 7 precursors, its temperatures of decomposition were a mean 219 K from the published ones (42% of the absolute temperature; +162 K with its sign), or 120 K (23%; +40 K) if their carbon can become graphite, against 85 K for guessing their median. Many of the published ones are only upper bounds, and one is disputed. On the old cases, which are no test of the changes, it grew the metal in 19 of the 24 that did (RPBE in 4, and rev-vdW-DF2 in 2 if every adsorbate crowds every other), and wrongly in 3 of the 11 that didn't. It was off by 78 K (16%; +58 K) in 18 lowest reported temperatures of growth, against 47 K for guessing, and by 267 K (50%; +255 K) in 8 of decomposition, or 126 K (24%; +37 K) with graphite, against 86 K. Temperatures outside 50 to 650 °C count as those ends, and without graphite 9 of the 15 precursors didn't decompose below 650 °C. Most of the processes that grew the metal burn the ligands of Ru, Rh or Ir, and none confirms the model's growth from a chloride, or of a silicide or an aluminide.", "Against the tabulated enthalpies of 26 whole reactions of 12 precursors (halides, carbonyls and RuO₄), for each molecule of precursor, the mean absolute error was 1.57 eV (47% of the mean size) in rev-vdW-DF2, 1.59 (47%) in r²SCAN+rVV10, 1.94 (57%) in optB88-vdW and 1.76 (52%) in RPBE. Every one was too far uphill in every method, so the methods' spread doesn't show this error. VASP repeated three of them in all but RPBE, and was a further 0.05 to 0.36 eV uphill (2% to 13% of the error). In rev-vdW-DF2, 93 differences between them of over 0.3 eV (5.1 on average) were 15% off, and 95% had the right sign. So rev-vdW-DF2 missed our pass mark (0.5 eV and 15%). For 3 that burn two precursors' ligands, the mean absolute error was 5.53 eV (8.9% of the mean size) in rev-vdW-DF2, 4.46 (7.1%) in r²SCAN+rVV10, 5.67 (9.1%) in optB88-vdW and 4.88 (7.8%) in RPBE. So rev-vdW-DF2 missed our pass mark (the same).", "Against 15 barriers of small molecules on Ru, Rh, Ir and NiAl, derived from measurements (three are those of functionals that match molecular beams, one of them RPBE), the mean absolute error was 0.41 eV (46% of the mean size) in rev-vdW-DF2, 0.50 (55%) in r²SCAN+rVV10, 0.35 (39%) in optB88-vdW and 0.16 (18%) in RPBE. On average rev-vdW-DF2 put the 7 from the gas 0.56 eV (77%) too low, the 5 splittings on the surface 0.29 eV (31%) too low and the 3 recombinations 0.28 eV (22%) too high. In rev-vdW-DF2, 29 differences between them of over 0.2 eV (0.87 on average) were 58% off, and 86% had the right sign. So rev-vdW-DF2 missed our pass mark (0.2 eV and 25%, with differences under 50% off and 85% right in sign). RPBE met it. Trends between faces are barely tested. No measured case had a halogen, a precursor or a large ligand, or was on Mo or a silicide.", "Against 9 binding energies of H, O and small molecules on Ru, Rh and Ir, derived from measurements, the mean absolute error was 0.33 eV (29% of the mean size) in rev-vdW-DF2, 0.49 (43%) in r²SCAN+rVV10, 0.33 (29%) in optB88-vdW and 0.29 (25%) in RPBE. In rev-vdW-DF2, all of them were too strong. RPBE's error is mostly that of NH₃ and two alkanes, which it binds too weakly or not at all. In rev-vdW-DF2, 7 differences between them of over 0.2 eV (0.61 on average) were 25% off, and 100% had the right sign. So rev-vdW-DF2 missed our pass mark (0.2 eV and 25%, with differences under 50% off and 85% right in sign). Trends between faces are barely tested. No measured case had a halogen, a precursor or a large ligand, or was on Mo or a compound."], "this_network": {"fragments": 105, "steps": {"with a saddle": 166, "with no saddle on their lowest proposed path": 2, "with an estimated top": 7, "dropped, since a fragment of theirs falls apart by itself": 1}, "layers": 18}, "how_steps_are_given": "Each functional's list is the reaction energy and the barrier (electronic, in eV), and log10 of the rate constant per second at 200, 300 and 400 °C. All are for the bare face, and count from reactants that lie apart, so crowding changes them. A rate is the constant times each reactant's coverage, and a landing's is for one site at its dose's pressure. The bonds and the prefactor are rev-vdW-DF2's, and the prefactor goes with the electronic barrier at 300 °C. The lists of fastest steps rank only scissions, chosen transfers and desorption, and not additions or most other reverse steps, which may be faster.", "cycle": {"simulation": "rev-vdW-DF2's at 400 °C", "outcome": "no growth of Mo, with solid C favoured", "route": "A closed route for one unit of film, which doesn't run at any useful rate. It's pieced together from the commonest steps in any of that simulation's cycles, with a preference for taking up a co-reactant and for ordinary by-products.", "net": {"reaction": "MoHCp(CO)3(g) + 1/2 (CH3)2NNH2(g) → Mo(s) + CpH(g) + 1/4 CH2CHCCH(g) + 1/2 CH3NCH2(g) + 3/2 CO2(g) + 1/2 HCN(g)", "electronic energy, and free energy at 200, 300 and 400 °C with each gas at 1 bar, in eV": {"rev-vdW-DF2": [0.78, -0.78, -1.09, -1.4], "r²SCAN+rVV10": [0.91, -0.65, -0.96, -1.27], "optB88-vdW": [0.81, -0.75, -1.07, -1.37], "RPBE": [0.43, -1.14, -1.45, -1.76]}, "agreement": "The functionals agree on the sign at 300 °C, where they differ by up to 0.49 eV, or 43% of its mean size.", "by_other_methods": {"about": "Enthalpy at 298 K, partly from measurement. The gases and the solid's free atoms are in each method, in Gaussians, with rev-vdW-DF2's vibrations. The atoms condense by their elements' measured enthalpies of sublimation (CRC Handbook, 2000), and a compound forms from its elements in rev-vdW-DF2. It has no spin–orbit coupling, whose lowering of a heavy atom would put deposition further downhill. No rate or simulation uses it. Against the tabulated enthalpies of 12 reductions of gaseous halides and oxides by H₂, the mean absolute error was 0.46 eV (20% of the mean size) in ωB97M-V, 0.55 (23%) in ωB97M(2) and 0.35 (15%) in CCSD(T). So ωB97M-V missed our pass mark (0.5 eV and 15%). On the 26 reactions by which the slabs' methods were checked, the mean absolute error was 0.72 eV (21% of the mean size) in ωB97M-V, 0.85 (25%) in ωB97M(2) and 0.32 (9.4%) in CCSD(T). On the 3 that burn ligands, the mean absolute error was 1.68 eV (2.7% of the mean size) in ωB97M-V, 1.68 (2.7%) in ωB97M(2) and 0.32 (2.1%) in CCSD(T) (on the 1 that gave a value). No scored case had Rh or Ir.", "enthalpy_at_25_°C_eV": {"CCSD(T)": 0.19, "ωB97M-V": -0.16, "ωB97M(2)": 0.54}}}, "doses": [{"dose": "MoHCp(CO)3", "sum": "MoHCp(CO)3(g) + H* → Mo(s) + CpH(g) + 1/4 CH2CHCCH(g) + 3/2 CO2(g) + 1/4 C2*", "steps": [{"step": "MoHCp(CO)3(g) → MoHCp(CO)3*", "rev-vdW-DF2": [-5.47, 0.0, 3.7, 3.7, 3.6], "r²SCAN+rVV10": [-5.98, 0.0, 3.7, 3.7, 3.6], "optB88-vdW": [-5.23, 0.0, 3.7, 3.7, 3.6], "RPBE": [-2.89, 0.0, 3.7, 3.7, 3.6]}, {"step": "MoHCp(CO)3* → MoCp(CO)3* + H*, with no saddle by assumption", "note": "Many starts of MoHCp(CO)3* fell apart as they relaxed on the learned potential PET-MAD, so the simulation lets it split and rejoin with no saddle, beside any path that has one. DFT didn't test that.", "reaction_energy_eV": {"rev-vdW-DF2": -1.09, "r²SCAN+rVV10": -1.2, "optB88-vdW": -1.07, "RPBE": -1.14}}, {"step": "MoCp(CO)3* → MoCp(CO)2* + CO*", "rev-vdW-DF2": [0.14, 0.48, 8.3, 9.2, 9.8], "r²SCAN+rVV10": [0.05, 0.49, 8.3, 9.2, 9.8], "optB88-vdW": [0.1, 0.46, 8.5, 9.4, 10.0], "RPBE": [0.01, 0.44, 8.8, 9.6, 10.2], "bonds_at_the_saddle": "Mo–C 2.69 Å", "log10_prefactor": 13.4}, {"step": "MoCp(CO)2* + H* → MoHCp(CO)2*", "rev-vdW-DF2": [0.35, 0.41, 8.5, 9.3, 9.9], "r²SCAN+rVV10": [0.42, 0.51, 7.5, 8.4, 9.1], "optB88-vdW": [0.37, 0.43, 8.3, 9.2, 9.7], "RPBE": [0.36, 0.36, 8.5, 9.3, 9.9], "bonds_at_the_saddle": "Mo–H 2.29 Å", "log10_prefactor": 12.9}, {"step": "MoHCp(CO)2* → MoHCp(CO)* + CO*", "rev-vdW-DF2": [0.32, 0.45, 8.3, 9.2, 9.7], "r²SCAN+rVV10": [0.26, 0.45, 8.3, 9.2, 9.8], "optB88-vdW": [0.24, 0.41, 8.7, 9.5, 10.0], "RPBE": [0.06, 0.41, 8.8, 9.5, 10.1], "bonds_at_the_saddle": "Mo–C 2.60 Å", "log10_prefactor": 13.1}, {"step": "MoHCp(CO)* → MoH(Cp)* + CO*", "note": "Its top isn't a converged saddle, but is held where a learned potential's was. In DFT further bonds parted beyond its top.", "rev-vdW-DF2": [0.61, 0.95, 3.4, 5.2, 6.4], "r²SCAN+rVV10": [0.66, 0.96, 3.2, 5.0, 6.3], "optB88-vdW": [0.7, 0.91, 3.9, 5.6, 6.7], "RPBE": [1.02, 1.02, 3.6, 5.4, 6.6], "log10_prefactor": 13.5}, {"step": "MoH(Cp)* → Mo(Cp)* + H*", "rev-vdW-DF2": [0.06, 0.33, 9.8, 10.4, 10.8], "r²SCAN+rVV10": [0.04, 0.34, 9.7, 10.3, 10.7], "optB88-vdW": [0.07, 0.36, 9.4, 10.1, 10.5], "RPBE": [0.06, 0.35, 9.6, 10.2, 10.6], "bonds_at_the_saddle": "Mo–H 2.90 Å", "log10_prefactor": 13.3}, {"step": "Mo(Cp)* → Mo* + (Cp)*", "rev-vdW-DF2": [-0.03, 0.15, 11.0, 11.3, 11.5], "r²SCAN+rVV10": [-0.05, 0.18, 10.7, 11.1, 11.3], "optB88-vdW": [-0.07, 0.11, 11.4, 11.7, 11.9], "RPBE": [-0.12, 0.11, 11.4, 11.6, 11.8], "bonds_at_the_saddle": "Mo–C 3.27 Å", "log10_prefactor": 12.6}, {"step": "(Cp)* + H* → CpH*", "rev-vdW-DF2": [0.68, 0.93, 3.5, 5.2, 6.4], "r²SCAN+rVV10": [0.73, 0.98, 2.9, 4.7, 6.0], "optB88-vdW": [0.66, 0.98, 3.0, 4.7, 6.0], "RPBE": [0.63, 0.95, 3.3, 5.0, 6.2], "bonds_at_the_saddle": "C–H 1.48 Å", "log10_prefactor": 13.3}, {"step": "CpH* → CpH(g)", "rev-vdW-DF2": [2.52, 2.52, -8.9, -4.2, -0.9], "r²SCAN+rVV10": [2.81, 2.81, -12.0, -6.7, -3.1], "optB88-vdW": [2.36, 2.36, -7.2, -2.8, 0.3], "RPBE": [1.12, 1.12, 6.1, 8.1, 9.6], "log10_prefactor": 18.0}, {"step": "CO* → C* + O*", "times": "3/2", "rev-vdW-DF2": [-1.73, 0.83, 3.9, 5.4, 6.4], "r²SCAN+rVV10": [-1.88, 0.9, 3.1, 4.7, 5.8], "optB88-vdW": [-1.71, 0.82, 4.0, 5.4, 6.4], "RPBE": [-1.4, 1.03, 1.8, 3.6, 4.9], "bonds_at_the_saddle": "C–O 1.88 Å", "log10_prefactor": 12.7}, {"step": "CO* + O* → CO2*", "times": "3/2", "rev-vdW-DF2": [1.47, 1.74, -5.9, -2.7, -0.4], "r²SCAN+rVV10": [1.56, 1.86, -7.2, -3.8, -1.3], "optB88-vdW": [1.51, 1.76, -6.1, -2.8, -0.5], "RPBE": [1.58, 1.77, -6.2, -2.9, -0.6], "bonds_at_the_saddle": "C–O 1.66 Å", "log10_prefactor": 12.6}, {"step": "CO2* → CO2(g)", "times": "3/2", "rev-vdW-DF2": [1.55, 1.55, 0.1, 3.0, 5.0], "r²SCAN+rVV10": [1.77, 1.77, -2.2, 1.0, 3.3], "optB88-vdW": [1.54, 1.54, 0.2, 3.1, 5.1], "RPBE": [0.58, 0.58, 10.5, 11.6, 12.3], "log10_prefactor": 16.7}, {"step": "2 C* → C2*", "times": "3/4", "rev-vdW-DF2": [-0.13, 1.65, -4.3, -1.3, 0.9], "r²SCAN+rVV10": [-0.1, 1.72, -5.0, -1.9, 0.4], "optB88-vdW": [-0.21, 1.57, -3.5, -0.6, 1.4], "RPBE": [-0.35, 1.39, -1.5, 1.1, 2.8], "bonds_at_the_saddle": "C–C 2.06 Å", "log10_prefactor": 13.2}, {"step": "C2* + H* → CHC*", "times": "1/2", "rev-vdW-DF2": [0.15, 1.15, 1.3, 3.4, 4.9], "r²SCAN+rVV10": [0.21, 1.24, 0.4, 2.6, 4.2], "optB88-vdW": [0.14, 1.19, 0.9, 3.0, 4.6], "RPBE": [0.1, 1.15, 1.3, 3.4, 4.9], "bonds_at_the_saddle": "C–H 1.39 Å", "log10_prefactor": 13.5}, {"step": "CHC* + H* → C2H2*", "times": "1/4", "rev-vdW-DF2": [0.03, 1.1, 2.0, 4.1, 5.5], "r²SCAN+rVV10": [0.08, 1.2, 1.0, 3.2, 4.8], "optB88-vdW": [0.01, 1.11, 1.9, 4.0, 5.4], "RPBE": [-0.01, 1.1, 2.0, 4.1, 5.5], "bonds_at_the_saddle": "C–H 1.69 Å", "log10_prefactor": 13.8}, {"step": "C2H2* + CHC* → CHCHCCH*", "times": "1/4", "rev-vdW-DF2": [0.95, 1.36, -1.6, 1.0, 2.7], "r²SCAN+rVV10": [1.09, 1.49, -2.9, -0.2, 1.8], "optB88-vdW": [0.95, 1.41, -2.1, 0.6, 2.4], "RPBE": [0.97, 1.42, -2.3, 0.4, 2.3], "bonds_at_the_saddle": "C–C 1.85 Å", "log10_prefactor": 12.9}, {"step": "CHCHCCH* + H* → CH2CHCCH*", "times": "1/4", "rev-vdW-DF2": [0.33, 0.84, 4.4, 6.0, 7.1], "r²SCAN+rVV10": [0.38, 0.91, 3.6, 5.3, 6.5], "optB88-vdW": [0.33, 0.87, 4.1, 5.7, 6.8], "RPBE": [0.28, 0.83, 4.5, 6.0, 7.1], "bonds_at_the_saddle": "C–H 1.61 Å", "log10_prefactor": 13.3}, {"step": "CH2CHCCH* → CH2CHCCH(g)", "times": "1/4", "rev-vdW-DF2": [4.9, 4.9, -33.1, -23.9, -17.5], "r²SCAN+rVV10": [5.35, 5.35, -37.8, -27.9, -20.9], "optB88-vdW": [4.64, 4.64, -30.2, -21.5, -15.5], "RPBE": [3.61, 3.61, -19.2, -12.5, -7.8], "log10_prefactor": 19.2}, {"step": "Mo* → Mo(s)", "reaction_energy_eV": {"rev-vdW-DF2": -1.12, "r²SCAN+rVV10": -1.18, "optB88-vdW": -1.03, "RPBE": -0.99}}]}, {"dose": "(CH3)2NNH2", "sum": "1/2 (CH3)2NNH2(g) + 1/4 C2* → 1/2 CH3NCH2(g) + 1/2 HCN(g) + H*", "steps": [{"step": "(CH3)2NNH2(g) → (CH3)2NNH2*", "times": "1/2", "rev-vdW-DF2": [-1.78, 0.0, 5.0, 5.0, 4.9], "r²SCAN+rVV10": [-1.97, 0.0, 5.0, 5.0, 4.9], "optB88-vdW": [-1.8, 0.0, 5.0, 5.0, 4.9], "RPBE": [-0.61, 0.0, 5.0, 4.8, 4.2]}, {"step": "(CH3)2NNH2* → N(CH3)2* + NH2*", "times": "1/2", "rev-vdW-DF2": [-2.32, 0.34, 10.8, 11.3, 11.7], "r²SCAN+rVV10": [-2.42, 0.45, 9.6, 10.3, 10.8], "optB88-vdW": [-2.35, 0.29, 11.3, 11.7, 12.0], "RPBE": [-2.22, 0.32, 10.9, 11.4, 11.8], "bonds_at_the_saddle": "N–N 1.84 Å", "log10_prefactor": 14.3}, {"step": "N(CH3)2* → CH3NCH2* + H*", "times": "1/2", "rev-vdW-DF2": [-0.8, 0.67, 7.1, 8.1, 8.8], "r²SCAN+rVV10": [-0.91, 0.65, 7.3, 8.3, 8.9], "optB88-vdW": [-0.7, 0.78, 5.9, 7.1, 8.0], "RPBE": [-0.68, 0.76, 6.1, 7.3, 8.1], "bonds_at_the_saddle": "C–H 1.40 Å", "log10_prefactor": 14.0}, {"step": "CH3NCH2* → CH3NCH2(g)", "times": "1/2", "rev-vdW-DF2": [2.67, 2.67, -10.3, -5.4, -2.0], "r²SCAN+rVV10": [2.92, 2.92, -13.1, -7.7, -4.0], "optB88-vdW": [2.59, 2.59, -9.5, -4.8, -1.5], "RPBE": [1.6, 1.6, 1.0, 3.9, 5.9], "log10_prefactor": 18.0}, {"step": "C2* → 2 C*", "times": "1/4", "rev-vdW-DF2": [0.13, 1.78, -5.2, -2.0, 0.3], "r²SCAN+rVV10": [0.1, 1.82, -5.6, -2.3, 0.1], "optB88-vdW": [0.21, 1.78, -5.1, -1.9, 0.4], "RPBE": [0.35, 1.74, -4.7, -1.5, 0.7], "bonds_at_the_saddle": "C–C 2.06 Å", "log10_prefactor": 13.7}, {"step": "NH2* → NH* + H*", "times": "1/2", "rev-vdW-DF2": [-0.92, 0.52, 9.3, 10.0, 10.5], "r²SCAN+rVV10": [-1.03, 0.5, 9.5, 10.1, 10.6], "optB88-vdW": [-0.89, 0.59, 8.5, 9.3, 9.9], "RPBE": [-0.81, 0.62, 8.2, 9.1, 9.7], "bonds_at_the_saddle": "N–H 1.27 Å", "log10_prefactor": 14.5}, {"step": "NH* → H* + N*", "times": "1/2", "rev-vdW-DF2": [-0.2, 1.16, 2.6, 4.5, 5.9], "r²SCAN+rVV10": [-0.25, 1.21, 2.1, 4.1, 5.5], "optB88-vdW": [-0.2, 1.22, 2.0, 4.0, 5.4], "RPBE": [-0.2, 1.19, 2.4, 4.3, 5.7], "bonds_at_the_saddle": "N–H 1.30 Å", "log10_prefactor": 14.8}, {"step": "C* + H* → CH*", "times": "1/2", "rev-vdW-DF2": [0.01, 1.12, 1.5, 3.6, 5.0], "r²SCAN+rVV10": [0.03, 1.21, 0.5, 2.7, 4.3], "optB88-vdW": [-0.04, 1.13, 1.4, 3.5, 4.9], "RPBE": [-0.16, 1.08, 1.9, 3.9, 5.3], "bonds_at_the_saddle": "C–H 1.53 Å", "log10_prefactor": 13.4}, {"step": "CH* + N* → HCN*", "times": "1/2", "rev-vdW-DF2": [0.62, 1.64, -4.7, -1.6, 0.6], "r²SCAN+rVV10": [0.73, 1.78, -6.2, -2.9, -0.5], "optB88-vdW": [0.67, 1.66, -4.9, -1.8, 0.4], "RPBE": [0.67, 1.67, -5.0, -1.9, 0.3], "bonds_at_the_saddle": "C–N 1.87 Å", "log10_prefactor": 12.8}, {"step": "HCN* → HCN(g)", "times": "1/2", "rev-vdW-DF2": [3.36, 3.36, -18.3, -12.1, -7.8], "r²SCAN+rVV10": [3.65, 3.65, -21.4, -14.7, -10.0], "optB88-vdW": [3.23, 3.23, -16.9, -11.0, -6.8], "RPBE": [2.58, 2.58, -9.9, -5.2, -1.9], "log10_prefactor": 17.4}]}]}, "competing_reactions": {"fastest_steps_of_each_reactant_and_ligand": {"MoHCp(CO)3*": [{"step": "MoHCp(CO)3* → MoCp(CO)3* + H*", "rev-vdW-DF2": [-1.09, 0.01, 13.0, 13.1, 13.1], "r²SCAN+rVV10": [-1.2, 0.01, 13.0, 13.1, 13.1], "optB88-vdW": [-1.07, 0.01, 13.0, 13.1, 13.1], "RPBE": [-1.14, 0.01, 13.0, 13.1, 13.1], "bonds_at_the_saddle": "Mo–H 2.08 Å", "log10_prefactor": 13.1}, {"step": "MoHCp(CO)3* → MoHCp(CO)2* + CO*", "rev-vdW-DF2": [-0.61, 0.03, 12.3, 12.3, 12.4], "r²SCAN+rVV10": [-0.73, 0.01, 12.5, 12.5, 12.5], "optB88-vdW": [-0.61, 0.02, 12.4, 12.5, 12.5], "RPBE": [-0.77, 0.01, 12.5, 12.5, 12.5], "bonds_at_the_saddle": "Mo–C 2.45 Å", "log10_prefactor": 12.6}, {"step": "MoHCp(CO)3* → MoH(cyclo[CCHCHCHCH])(CO)3* + H*", "rev-vdW-DF2": [-0.04, 1.72, -2.4, 0.5, 2.5], "r²SCAN+rVV10": [-0.1, 1.82, -3.5, -0.4, 1.8], "optB88-vdW": [0.06, 1.82, -3.4, -0.3, 1.8], "RPBE": [0.2, 2.03, -5.7, -2.2, 0.2], "bonds_at_the_saddle": "C–H 1.54 Å", "log10_prefactor": 15.6}, {"step": "MoHCp(CO)3* → MoHCp(CO)3(g)", "rev-vdW-DF2": [5.47, 5.47, -38.0, -27.7, -20.6], "r²SCAN+rVV10": [5.98, 5.98, -43.4, -32.2, -24.4], "optB88-vdW": [5.23, 5.23, -35.4, -25.6, -18.8], "RPBE": [2.89, 2.89, -10.5, -5.0, -1.2], "log10_prefactor": 20.4}], "(CH3)2NNH2*": [{"step": "(CH3)2NNH2* → N(CH3)2* + NH2*", "values": "as above"}, {"step": "(CH3)2NNH2* → CH3N(CH2)NH2* + H*", "rev-vdW-DF2": [-0.79, 0.5, 8.8, 9.4, 9.9], "r²SCAN+rVV10": [-0.89, 0.52, 8.5, 9.3, 9.8], "optB88-vdW": [-0.68, 0.58, 7.9, 8.7, 9.3], "RPBE": [-0.56, 0.63, 7.3, 8.2, 8.9], "bonds_at_the_saddle": "C–H 1.43 Å", "log10_prefactor": 13.8}, {"step": "(CH3)2NNH2* → (CH3)2NNH2(g)", "rev-vdW-DF2": [1.78, 1.78, -0.2, 3.0, 5.1], "r²SCAN+rVV10": [1.97, 1.97, -2.2, 1.3, 3.7], "optB88-vdW": [1.8, 1.8, -0.4, 2.7, 4.9], "RPBE": [0.61, 0.61, 12.3, 13.1, 13.1], "log10_prefactor": 18.6}], "(Cp)*": [{"step": "(Cp)* → CHCHCHCHCH*", "rev-vdW-DF2": [-0.53, 0.63, 6.7, 7.8, 8.6], "r²SCAN+rVV10": [-0.61, 0.65, 6.6, 7.7, 8.5], "optB88-vdW": [-0.52, 0.66, 6.4, 7.6, 8.4], "RPBE": [-0.46, 0.69, 6.2, 7.4, 8.2], "bonds_at_the_saddle": "C–C 2.00 Å", "log10_prefactor": 13.4}, {"step": "(Cp)* → cyclo[CCHCHCHCH]* + H*", "rev-vdW-DF2": [-0.31, 0.75, 6.2, 7.3, 8.2], "r²SCAN+rVV10": [-0.41, 0.75, 6.2, 7.4, 8.2], "optB88-vdW": [-0.29, 0.8, 5.7, 6.9, 7.8], "RPBE": [-0.27, 0.78, 5.9, 7.1, 8.0], "bonds_at_the_saddle": "C–H 1.51 Å", "log10_prefactor": 14.0}], "CO*": [{"step": "CO* → C* + O*", "values": "as above"}, {"step": "CO* → CO(g)", "rev-vdW-DF2": [1.97, 1.97, -4.7, -1.1, 1.4], "r²SCAN+rVV10": [2.17, 2.17, -6.7, -2.8, -0.1], "optB88-vdW": [1.91, 1.91, -4.0, -0.5, 1.8], "RPBE": [1.45, 1.45, 0.9, 3.5, 5.3], "log10_prefactor": 16.2}]}, "the_precursor_alone": {"about": "One dose and purge of the precursor on the clean face at 400 °C, in rev-vdW-DF2's simulation.", "gases_given_off_less_taken_up_per_nm2": {"CO(g)": 8.3, "H2(g)": 7.2, "MoHCp(CO)3(g)": -3.1, "CpH(g)": 0.72, "C2H2(g)": 0.03}, "left_on_each_nm2": {"C2*": 6.2, "O*": 1.1, "C*": 0.82}, "one_of_its_routes": "MoHCp(CO)3(g) → Mo(s) + CpH(g) + 3 CO(g)", "steps": [{"step": "MoHCp(CO)3(g) → MoHCp(CO)3*", "values": "as above"}, {"step": "MoHCp(CO)3* → MoCp(CO)3* + H*, with no saddle by assumption", "values": "as above"}, {"step": "MoCp(CO)3* → MoCp(CO)2* + CO*", "values": "as above"}, {"step": "MoCp(CO)2* + H* → MoHCp(CO)2*", "values": "as above"}, {"step": "MoHCp(CO)2* → MoHCp(CO)* + CO*", "values": "as above"}, {"step": "MoHCp(CO)* → MoH(Cp)* + CO*", "values": "as above"}, {"step": "MoH(Cp)* → Mo(Cp)* + H*", "values": "as above"}, {"step": "Mo(Cp)* → Mo* + (Cp)*", "values": "as above"}, {"step": "(Cp)* + H* → CpH*", "values": "as above"}, {"step": "CpH* → CpH(g)", "values": "as above"}, {"step": "CO* → CO(g)", "times": "3", "values": "as above"}, {"step": "Mo* → Mo(s)", "values": "as above"}]}, "by_thermodynamics": {"about": "Each reactant's most favourable overall reaction by itself or with the film, whatever its rate, among the calculated solids and this network's gases, by rev-vdW-DF2's free energy at 300 °C.", "MoHCp(CO)3": {"reaction": "33/2 Mo(s) + MoHCp(CO)3(g) → 8 Mo2C(s) + 3/2 MoO2(s) + 3 H2(g)", "electronic energy, and free energy at 200, 300 and 400 °C with each gas at 1 bar, in eV": {"rev-vdW-DF2": [-9.75, -10.88, -10.96, -11.05], "r²SCAN+rVV10": [-9.44, -10.58, -10.65, -10.75], "optB88-vdW": [-9.63, -10.77, -10.84, -10.93], "RPBE": [-5.79, -6.93, -7.0, -7.09]}, "agreement": "The functionals agree on the sign at 300 °C, where they differ by up to 3.96 eV, or 40% of its mean size."}, "(CH3)2NNH2": {"reaction": "8 Mo(s) + (CH3)2NNH2(g) → 2 Mo2C(s) + 2 Mo2N(s) + 4 H2(g)", "electronic energy, and free energy at 200, 300 and 400 °C with each gas at 1 bar, in eV": {"rev-vdW-DF2": [-3.04, -5.58, -5.91, -6.26], "r²SCAN+rVV10": [-2.55, -5.09, -5.43, -5.77], "optB88-vdW": [-3.06, -5.6, -5.93, -6.28], "RPBE": [-1.41, -3.95, -4.28, -4.63]}, "agreement": "The functionals agree on the sign at 300 °C, where they differ by up to 1.65 eV, or 31% of its mean size."}}, "decomposition_in_the_gas": {"method": "Single points in Gaussian bases in our DFT code, on PBE0-D3(BJ) structures, for the single steps that a search with the learned potential OrbMol-v2 found likeliest. Saddles have transition-state theory's rates, and bonds that break without one a ceiling, from rejoining at every collision. The rates are for 10 Pa of the vapour in 100 Pa of N2, and are forward ones alone, so less is lost where the products rejoin. Surfaces, chains and routes of several steps aren't counted, and can be far faster. Against 5 measured rates of silanes' and aluminium alkyls' eliminations at high pressure, the rates were off by a mean factor of 18.1 in ωB97M-V, 19.8 in PBE0-D3(BJ) and 86.0 in r²SCAN-D4. As free-energy barriers, in ωB97M-V, 8 differences between them of over 0.2 eV (0.68 on average) were 29% off, and 100% had the right sign. So ωB97M-V missed our pass mark (tenfold, with differences under 50% off and 85% right in sign). No transition metal's rate was checked, nor the slowing at low pressure. These rates aren't in the simulation.", "MoHCp(CO)3": {"fastest_at_400_°C": "MoHCp(CO)3 → MoHCp(CO)2 + CO", "log10 of a ceiling on the calculated channels' forward rate per second at 200, 300 and 400 °C": {"ωB97M-V": [-4.3, -0.5, 2.2], "PBE0-D3(BJ)": [-7.6, -3.2, -0.1], "r²SCAN-D4": [-8.1, -3.6, -0.4], "ωB97M(2)": [-6.0, -1.8, 1.1], "CCSD(T)": [-5.2, -1.2, 1.6]}}, "(CH3)2NNH2": {"fastest_at_400_°C": "(CH3)2NNH2 → N(CH3)2 + NH2", "log10 of a ceiling on the calculated channels' forward rate per second at 200, 300 and 400 °C": {"ωB97M-V": [-9.6, -4.9, -1.7], "PBE0-D3(BJ)": [-8.5, -4.0, -1.1], "r²SCAN-D4": [-6.3, -2.5, 0.1], "ωB97M(2)": [-10.2, -5.3, -2.0], "CCSD(T)": [-9.4, -4.7, -1.6]}}}}, "simulated_growth": {"about": "Simulated every 25 °C. Growth is the metal's atoms a nm² in the last cycle, and counts from 0.15. It's unlimited, as in chemical vapour deposition, if it's over 30 or if a dose of the precursor by itself still deposits over a quarter as much after 200 to 1,900 s of it, on the shared steps, which lack any traps or routes that this cycle's add. That deposit may then still be changing, by tenfold or more. What one reactant deposits otherwise is named at about that share, and etching is a net loss of the metal. Such rates assume an endless supply of gas. Self-limited growth needn't be saturated, since the cycle may clear the residues that stop a reactant by itself. A window is where growth is self-limited, the metal's share of the deposit is within 9 at.% of the film's, the precursor doesn't go on depositing with its residues, and no foreign solid is named. One is named only if it's favoured at the end of every dose (in unlimited growth, of the precursor's), among the elements and the incomplete set of compounds, nearly all binary, that were calculated. The face also has to hold over one atom a nm² of each of its foreign elements, even if only in whole ligands, so a solid may be favoured within a window too. Of several, the one that gains most for each of its atoms is named, though another may be more stable. All four functionals put every checked deposition from a halide, a carbonyl or RuO4 too far uphill, by about half of its enthalpy's mean size, so a lack of growth, or etching, may be false even where they agree.", "doubt": "The precursor's carbon has no sink in the model's main runs, so any that stays shuts the face, and limits the growth by assumption. A lack of deposition by the precursor alone, or a window's upper end, is therefore no sign that it's stable. In the other limit, if its carbon can also become graphite with no barrier, which may be too easy, the precursor alone first goes on depositing at 250 °C in rev-vdW-DF2. Only bare C atoms and chains become graphite, so any other fragments can jam the face, and delay that by over 100 K.", "rev-vdW-DF2": {"outcomes": {"50 to 650 °C": "no growth of Mo, with solid C favoured"}, "°C": [100, 150, 200, 250, 300, 350, 400], "Mo in a cycle": [0, 0, 0, 0, 0, 0, 0], "Mo from the precursor alone, with no sink for its carbon": [0, 0, 0.027, 0, 0, 0, 0], "Mo from the precursor alone, if its residues can form solids, and its carbon graphite, with no barrier": [0, 0, 0.021, 0.62, 7.1, 100, 1000], "C left in broken ligands by its first dose": [0, 0.014, 0.25, 3.3, 14, 14, 13], "at_400_°C_where_the_cycles_give_no_growth": {"left_on_each_nm2": {"C2*": 6.7, "N*": 2.6, "C*": 0.85, "O*": 0.089}, "most_limiting_step": "The face is still slowly filling with C, of which the doses remove less than they bring."}}, "r²SCAN+rVV10": {"outcomes": {"50 to 650 °C": "no growth of Mo, with solid C favoured"}, "°C": [100, 150, 200, 250, 300, 350, 400], "Mo in a cycle": [0, 0, 0.013, 0, 0, 0, 0], "Mo from the precursor alone, with no sink for its carbon": [0, 0, 0.0055, 0.027, 0, 0, 0], "Mo from the precursor alone, if its residues can form solids, and its carbon graphite, with no barrier": [0, 0, 0.0053, 0.14, 2.5, 32, 400], "C left in broken ligands by its first dose": [0, 0, 0.047, 0.86, 11, 14, 13], "at_400_°C_where_the_cycles_give_no_growth": {"left_on_each_nm2": {"C2*": 6.5, "O*": 0.95, "C*": 0.38}, "most_limiting_step": "The face is still slowly filling with C, of which the doses remove less than they bring."}}, "optB88-vdW": {"outcomes": {"50 to 650 °C": "no growth of Mo, with solid C favoured"}, "°C": [100, 150, 200, 250, 300, 350, 400], "Mo in a cycle": [0, 0.0088, 0, 0, 0, 0, 0], "Mo from the precursor alone, with no sink for its carbon": [0, 0, 0.0061, 0, 0, 0, 0], "Mo from the precursor alone, if its residues can form solids, and its carbon graphite, with no barrier": [0, 0, 0.14, 3.4, 30, 79, 420], "C left in broken ligands by its first dose": [0, 0.023, 0.58, 13, 14, 14, 13], "at_400_°C_where_the_cycles_give_no_growth": {"left_on_each_nm2": {"N*": 7.1, "C2*": 6.6, "C*": 1.0}, "most_limiting_step": "The face is still slowly filling with C, of which the doses remove less than they bring."}}, "RPBE": {"outcomes": {"50 °C": "no growth of Mo, with solid Mo2C favoured", "75 to 225 °C": "no growth of Mo, with solid C favoured", "250 °C": "no growth of Mo, with solid C favoured; the precursor by itself deposits more if its residues can form Mo2C", "275 to 300 °C": "no growth of Mo, with solid C favoured; the precursor by itself deposits more if its residues can form MoC", "325 to 650 °C": "no growth of Mo, with solid C favoured"}, "°C": [100, 150, 200, 250, 300, 350, 400], "Mo in a cycle": [0.0075, 0.011, 0, 0, 0, 0, 0], "Mo from the precursor alone, with no sink for its carbon": [0, 0.011, 0.01, 0, 0, 0, 0], "the same if its residues can form solids": [0, 0.018, 0.018, 0.36, 1.2, 0, 0.0056], "Mo from the precursor alone, if its residues can form solids, and its carbon graphite, with no barrier": [0, 0.35, 10, 170, 1000, 7200, 26000], "still_changing_in_the_last_cycle": "125 °C", "earlier_cycles_that_did_grow_where_the_last_doesn't,_if_ten_or_more": {"150 °C": 11, "175 °C": 12, "200 °C": 13}, "C left in broken ligands by its first dose": [0, 0.94, 12, 14, 14, 14, 14], "at_400_°C_where_the_cycles_give_no_growth": {"left_on_each_nm2": {"C2*": 6.8, "C*": 0.56}, "most_limiting_step": "The face is still slowly filling with C, of which the doses remove less than they bring."}}, "rev-vdW-DF2, if every adsorbate crowds every other": {"50 to 650 °C": "no growth of Mo, with solid C favoured"}}, "one_simulated_cycle": {"about": "Cycle 100 of rev-vdW-DF2's simulation at 400 °C, on each nm². Only the largest amounts are given.", "doses": [{"dose": "MoHCp(CO)3", "gases_given_off_less_taken_up": {"CO(g)": 0.0075, "H2(g)": 0.005}, "left_after_its_purge": {"C2*": 6.7, "N*": 2.6, "C*": 0.85, "O*": 0.092}}, {"dose": "(CH3)2NNH2", "gases_given_off_less_taken_up": {}, "left_after_its_purge": {"C2*": 6.7, "N*": 2.6, "C*": 0.85, "O*": 0.089}}]}, "simulated_window_up_to_400_°C": {"rev-vdW-DF2": "none", "r²SCAN+rVV10": "none", "optB88-vdW": "none", "RPBE": "none", "agreement": "No functional has one.", "rev-vdW-DF2, if every adsorbate crowds every other": "none"}}